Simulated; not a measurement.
{"formula": "SrGa12O19", "space_group": "P6_3/mmc", "property": "a calculation that gave no result", "of": {"calculation": "a search for hops in a learned potential", "settings": {"ion": "O", "by": "interstitial"}}, "method": {"name": "a search for hops in a learned potential, for the crystal as relaxed in r²SCAN", "program": "UPET 0.3.1, and the DFT code"}, "notes": ["The remaining notes are on the crystal's structure and ground state.", "The gap in r²SCAN is typically 20 to 30% too narrow, by our tests."], "structure": {"cell": {"a": 5.799, "c": 22.78}, "sites": [["Sr", "2c", "1/3", "2/3", 0.25], ["Ga", "2a", 0, 0, 0], ["Ga", "2b", 0, 0, 0.25], ["Ga", "4f", "1/3", "2/3", 0.5273], ["Ga", "4f", "1/3", "2/3", 0.69], ["Ga", "12k", 0.1681, 0.3362, 0.1095], ["O", "4e", 0, 0, 0.1501], ["O", "4f", "1/3", "2/3", 0.0553], ["O", "6h", 0.8177, 0.6354, 0.25], ["O", "12k", 0.1554, 0.3108, 0.5526], ["O", "12k", 0.4955, 0.991, 0.1502]], "relaxed_in": "r²SCAN", "starting_structure": "a calculated one from the Materials Cloud three-dimensional crystals database, as copied in the data set Massive Atomic Diversity"}, "ground_state": {"method": "r²SCAN", "program": "dft", "energy_above_hull_meV_per_atom": 0, "magnetic_order": "none"}, "notes_on_the_results": {"notes": ["No barrier is given for interstitial O, since the search in the learned potential failed to reach the saddle of a hop that may decide the barrier, and a second search, in PET-OMat, gave no sound path either. So DFT had no sound path to calculate. The search ran in the learned potential PET-MAD, in a supercell of 192 atoms that repeats every 10.0 Å, with the crystal's lattice held. The interstitial's forms were then relaxed again in a cell of 384 atoms (10.0 Å), whose energies are given. The potential has no notion of charge. The interstitial can rest in several forms. Form A is at (0.02, 0.26, 0.25), with 1 Ga at 1.80 Å and 1 O at 1.44 Å. Form B, which is 0.58 eV higher, is at (0.34, 0.08, 0.23), with 2 Ga at 1.95 to 1.99 Å and 1 O at 1.50 Å. Form C, which is 0.66 eV higher, is at (0.28, 0.55, 0.03), with 2 Ga at 1.90 to 2.06 Å and 1 O at 1.42 Å. Halfway along, and roughly relaxed by the potential in the smaller cell, 2 hops whose saddles weren't reached lie at 0.06 eV and 0.06 eV. The search broke down there, so that is no result. Every barrier, place, length and energy here, but the perfect crystal's, comes from structures that the learned potential relaxed and DFT didn't. Fixed settings of the search for hops, unless a run says otherwise: BFGS relaxes the defect's forms to 0.015 eV/Å or for 150 steps, whichever comes first. A band starts with 5 to 9 images between its ends, and has springs of 1 eV/Å² and the improved tangent. FIRE moves it to 0.3 eV/Å or for 25 steps, and then, with its top image climbing and looser limits for the others, to 0.04 eV/Å or for 80 steps. A band that passes a resting place is split there. A top image that hasn't settled is then moved on its own, by BFGS. A hop is given up if its ends relax to other places, if over 0.12 eV/Å is left on its top image, or if an atom jumps over 2.2 Å between images. In a larger cell BFGS relaxes each form and saddle to 0.01 eV/Å or for 110 steps, with a saddle kept from moving along its band. Any band still running 120 minutes into the search is stopped, and so is any relaxation at 180 minutes. Within one search, any second potential only recalculates the energies, with no atom moved, and its figures aren't given here."]}, "run_times": {"this_calculation": ["The learned potential PET-MAD, relaxations and nudged elastic bands for an interstitial's hops (193 atoms, at least 3 paths, minima and saddles relaxed again with 385 atoms): 2.1 h on 16 vCPUs (AMD EPYC).", "The learned potential PET-OMat, relaxations and nudged elastic bands for an interstitial's hops (193 atoms, at least 7 paths, minima and saddles relaxed again with 385 atoms): 2.1 h on 16 vCPUs (Intel Xeon).", "Together these used 66 vCPU-hours."]}}